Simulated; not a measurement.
{"formula": "LaAuSnTe3", "space_group": "Cmcm", "property": "Mössbauer parameters", "of": {"nucleus": "197Au"}, "method": {"name": "r²SCAN+rVV10", "program": "dft", "known_error": "Those of linear gold(I) were 11 to 38% too small, and those of square-planar gold(III) up to 1.9 mm/s off, most of all where the measured one is near zero."}, "notes": ["Spin–orbit coupling is left out, which can move the gradients at and beside Au, Sn and Te. In our tests it moved some heavy elements' by next to nothing, and Bi's in Bi₂Se₃ by over half.", "The remaining notes are on the crystal's structure and ground state.", "Without spin–orbit coupling, a narrow gap in r²SCAN+rVV10 of a compound of Sb, Te, Hg or Tl can be too wide as well as too narrow."], "values": {"sites": {"Au": {"isomer_shift_mm_per_s": null, "quadrupole_splitting_mm_per_s": 0.48, "Vzz_1e21_V_per_m2": 4.26, "asymmetry": 0.66, "Vzz_axis": "along a"}}}, "structure": {"cell": {"a": 4.336, "b": 14.799, "c": 11.475}, "sites": [["La", "4a", 0, 0, 0], ["Au", "4c", 0, 0.474, 0.25], ["Sn", "4c", 0, 0.7724, 0.25], ["Te", "4c", 0, 0.0961, 0.25], ["Te", "8f", 0, 0.3478, 0.0694]], "relaxed_in": "r²SCAN+rVV10", "starting_structure": "a calculated one from the Open Quantum Materials Database"}, "ground_state": {"method": "r²SCAN+rVV10", "program": "dft", "energy_above_hull_meV_per_atom": 104, "magnetic_order": "none"}, "notes_on_the_results": {"notes": ["The parameters are for atoms at rest. Velocities are for the γ ray of 77.3 keV. The splitting has the sign of eQVzz, for the ground level's tabulated quadrupole moment Q of +547 mb (Stone, IAEA, INDC(NDS)-0833, 2021).", "At Au the isomer shift comes out as +0.14 mm/s.", "By Löwdin's projections in the DFT code, Au's d orbitals hold 9.73 electrons, and dxy + dx²−y² − (dxz + dyz)/2 − dz² is −0.02, with z along the axis of Vzz. These counts move charge from anions to cations, so they compare only between sites with like neighbours, and to about 0.03 electron. A positive imbalance makes Vzz more positive, but uneven p orbitals, which aren't counted, often outweigh it.", "The isomer shift is against a source in Pt, from the density at the nucleus by a straight line that is fitted to the measured shifts of 12 sites. It misses those by nearly a fifth of their range, so the shift isn't given as a value."]}, "run_times": {"this_property": ["r²SCAN+rVV10 single point with electric field gradients (12 atoms, 120 k-points): 57 s on 4 vCPUs (Intel Xeon).", "r²SCAN+rVV10 single point (12 atoms, 120 k-points): 41 s on 4 vCPUs (AMD EPYC).", "Together these used 6.5 vCPU-minutes."]}}